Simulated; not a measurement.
{"formula": "MnPdAs", "space_group": "P-62m", "property": "electric field gradients and quadrupole couplings", "method": {"name": "r²SCAN", "program": "dft", "known_error": "In our tests on 74 crystals, none a known magnet or with a U, 83 quadrupole couplings lay typically 10% from the measured ones, but small ones can be far off, and in four salts with nearly degenerate d orbitals Fe's Mössbauer splittings were mostly 1.6 to 3 times too large."}, "notes": ["The gradients are for atoms at rest. Vzz is the tensor's principal value of largest size. A coupling is the size of eQVzz/h, for the isotope's tabulated quadrupole moment Q (Stone, IAEA, INDC(NDS)-0833, 2021). A site's number counts its element's sites in the structure's order.", "The gradients are those of the magnetic state, whose order, uneven filling of the orbitals or slight distortion can give a site a gradient or an asymmetry that the structure's symmetry forbids. Where it makes a site's atoms differ, the largest is given. An NQR line leaves out the hyperfine field of that order, which would split it.", "The remaining notes are on the crystal's structure and ground state.", "A non-collinear magnetic order, of which none was calculated, may be lower.", "r²SCAN can give a metal moments that are too large, or that the real one lacks, and can choose the wrong order.", "r²SCAN's large moments on Mn made several metals' volumes over 5% too large in our tests."], "caution": "Some of these results are doubtful; see the notes after them.", "values": {"sites": {"Mn": {"Vzz_1e21_V_per_m2": 1.25, "asymmetry": 0.88, "isotope": "55Mn", "quadrupole_coupling_size_MHz": 9.97, "highest_NQR_line_MHz": 2.69}, "Pd": {"Vzz_1e21_V_per_m2": null}, "As1": {"Vzz_1e21_V_per_m2": -0.9, "asymmetry": 0.0, "Vzz_axis": "along c", "isotope": "75As", "quadrupole_coupling_size_MHz": 6.81, "highest_NQR_line_MHz": 3.4}, "As2": {"Vzz_1e21_V_per_m2": -2.85, "asymmetry": 0.0, "Vzz_axis": "along c", "isotope": "75As", "quadrupole_coupling_size_MHz": 21.4, "highest_NQR_line_MHz": 10.7}}}, "structure": {"cell": {"a": 6.66, "c": 3.781}, "sites": [["Mn", "3f", 0.4046, 0, 0], ["Pd", "3g", 0.7376, 0, 0.5], ["As", "1a", 0, 0, 0], ["As", "2d", "1/3", "2/3", 0.5]], "relaxed_in": "r²SCAN", "starting_structure": "a calculated one from the Materials Project"}, "ground_state": {"method": "r²SCAN", "program": "dft", "energy_above_hull_meV_per_atom": 30, "magnetic_order": "ferromagnetic", "kind_of_order_is_decided_in_this_method": false}, "notes_on_the_results": {"notes": ["In 10²¹ V/m², Vzz comes out as −2.55 (asymmetry 0.71) at Pd. That isn't given as a value, since it's what is left of large parts that cancel, on which our codes have disagreed.", "By Löwdin's projections, As1's p orbital along the axis of Vzz holds 1.30 electrons, and the two across it 1.32 each on average; As2's p orbital along the axis of Vzz holds 1.43 electrons, and the two across it 1.34 each on average. These counts move charge from anions to cations, so they compare only between sites with like neighbours, and to about 0.03 electron. In our tests an imbalance of under 0.2 electron followed the gradient poorly.", "At Mn, a coarser mesh of k-points may change the gradient by up to a quarter, or by 0.04 × 10²¹ V/m² where it is small.", "Where the asymmetry is near 1, Vzz's sign and axis say little.", "The remaining notes are on the crystal's structure and ground state.", "The magnetic order is undecided, since the lowest states are too close to rank with confidence."]}, "run_times": {"this_property": ["r²SCAN single point with electric field gradients, 2 runs (9 atoms, spin-polarised): 50 s (1,700 k-points) and 87 s (3,234 k-points) on 16 vCPUs (AMD EPYC).", "r²SCAN single point (9 atoms, 1,024 k-points, spin-polarised): 45 s on 16 vCPUs (AMD EPYC).", "Together these used 49 vCPU-minutes."]}}